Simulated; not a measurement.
{"formula": "Sr2Bi2O2Se3", "space_group": "C2/m", "property": "point defect", "of": {"defect": "La on Sr's site"}, "method": {"name": "HSE06 supercell at one k-point, with the atoms held where r²SCAN left them after a search in PBEsol, and corrected for its size", "program": "VASP 6.6.1, with our DFT code for the band gap and the permittivities, and pydefect 0.10.1 for the correction", "known_error": "Twenty donors' levels were 0.13 eV from measured ones on average, but the eight deeper than 0.1 eV were 0.3 off and the worst 1.2."}, "notes": ["Charges from +1 to −1 were calculated, in a supercell of 54 atoms whose images lie 10.2 Å apart. There, at one mean-value k-point, away from Γ, VASP relaxed eleven defect structures with PBEsol, and then, with r²SCAN, the best at each charge that the defect held. A relaxation stops, often at its first step in the second functional, once it is predicted to gain under 4 meV more in the first or 8 meV in the second, and that gain is counted. One that runs out of steps may have up to 50 meV left. The size correction (after Kumagai and Oba) uses a static permittivity of 12 to 83 by axis.", "This La has its usual valence at a charge of +1, so at −1 the last electrons may be trapped on the host's atoms beside it. Only the nearest neighbours are listed, so longer bonds may be left out.", "The remaining notes are on the crystal's structure and ground state.", "Without spin–orbit coupling, the gap in r²SCAN of a compound of Pb, Bi or Po can be far wider than the real one, as it is in PbTe and Bi₂Te₃.", "With spin–orbit coupling a gap in r²SCAN is usually too narrow, so it needn't be nearer the real one than the gap without."], "caution": "Some of these results are doubtful; see the notes after them.", "structure": {"cell": {"a": 13.566, "b": 4.101, "c": 9.581, "beta": 123.17}, "sites": [["Sr", "4i", 0.1069, 0, 0.3977], ["Bi", "4i", 0.3086, 0, 0.8624], ["O", "4i", 0.3126, 0, 0.6479], ["Se", "2a", 0, 0, 0], ["Se", "4i", 0.3714, 0, 0.2858]], "relaxed_in": "r²SCAN", "starting_structure": "a measured one from the Crystallography Open Database"}, "values": {"host_band_gap_eV": 1.69, "stable_charges": [1, -1], "transition_levels": [{"charges": "+1/-1", "above_valence_band_eV": 1.56, "below_conduction_band_eV": 0.13}]}, "ground_state": {"method": "r²SCAN", "program": "our DFT code", "energy_above_hull_meV_per_atom": 0, "magnetic_order": "none"}, "notes_on_the_results": {"notes": ["VASP then ran HSE06 on three of the defect's structures and on the perfect cell, with the atoms held. Those are the states that were stable in r²SCAN or might become so, with any other spin that lay lowest in PBEsol but that neither of the two could hold, and the hybrid hasn't tested any other charge. The valence-band top is the perfect cell's highest level, moved by r²SCAN's step from its k-point to the true top, and the gap of 1.7 eV is HSE06's by our DFT code. These values leave out spin–orbit coupling, which narrows the ground state's gap by 0.45 eV.", "As the Fermi level rises through the gap, the defect's charge goes from +1 to −1. (+1/−1) lies 1.56 eV above the valence-band top and 0.13 eV below the conduction-band bottom. It takes more than one electron at once (negative U), and there the charge 0 lies 0.11 eV higher.", "Counting from the valence-band top, the study from r²SCAN's energies, in the same gap, has (+1/−1) at 1.52 eV.", "At a charge of +1, it has 3 O at 2.32 to 2.35 Å and 3 Se at 3.25 to 3.45 Å, where Sr had 3 O at 2.48 Å and 3 Se at 3.25 to 3.44 Å. At a charge of −1, it has 3 O at 2.30 to 2.36 Å and 4 Se at 3.27 to 3.47 Å, where Sr had 3 O at 2.48 Å and 3 Se at 3.25 to 3.44 Å, and one Se atom has moved 0.7 Å off its site.", "Where La has a partly filled d or f shell, its levels are less sure, since its structures and spins come from semilocal functionals, and a hybrid too can misplace such a shell. At a charge of −1 the extra electrons spread widely from each of the search's usual starting structures that settled in PBEsol, whose conduction band lies too low. So four distorted starting structures were relaxed again at a k-point where that band lies 0.56 eV higher. The lowest structure that kept those electrons localised was relaxed in r²SCAN at the usual k-point, and kept them there too.", "The remaining notes are on the crystal's structure and ground state.", "The crystal's relaxation began in space group P2_1/c with 18 atoms in the primitive cell, and ended within 0.03 Å of the higher symmetry of space group C2/m."]}, "run_times": {"this_property": ["Our DFT code, r²SCAN single point (9 atoms, 48 k-points): 8 s on 4 vCPUs (AMD EPYC).", "Our DFT code, HSE06 single point with band energies (9 atoms, 81 k-points, bands at 5 k-points): 2.6 min on 16 vCPUs (AMD EPYC).", "Our DFT code, r²SCAN single point with band energies (9 atoms, 108 k-points, bands at 4 k-points): 24 s on 4 vCPUs (AMD EPYC).", "Our DFT code, r²SCAN DFPT Γ-point phonons, permittivity and Born charges with their ground state (9 atoms, 81 k-points, 375-point k-mesh for the density and further k-points of its own for the field's response): 1.9 min on 16 vCPUs (AMD EPYC).", "pydefect, finite-size charge corrections, 13 runs: 2 to 3 s each on 4 vCPUs (AMD EPYC), summing to 31 s.", "Its runs, timed or not, include those on the perfect crystal, and the semilocal search for the defect's structures."]}}